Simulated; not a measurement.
{"formula": "LaAu2In2", "space_group": "I4/mmm", "property": "surface energy and work function", "of": {"face": "(1 0 1)", "termination": "half a plane of La, with In at 1.04 Å beneath it as cut"}, "method": {"name": "r²SCAN on a slab", "program": "dft", "known_error": "In our r²SCAN tests, work functions were 0.2 eV too low on average and up to 0.7 (37 faces of 16 crystals), and five elements' mean surface energies within 21% of measurement; compounds' are untested."}, "notes": ["The surface stress is rough: in our test on one face of a metal, it went from 0.8 to 1.9 N/m with the mesh and the thickness.", "The cut leaves half of one plane on each side, and a face that ends in a whole plane can have very different values.", "The cut breaks 13.8 La–Au (3.39 Å), 13.8 La–In (3.81 Å), 6.9 Au–In (2.82 Å) and 6.9 In–In (3.11 Å) bonds per nm², for the two new faces together.", "The slab is bare and stoichiometric. A learned potential (PET-OMat) chose its cut and starting positions, from which r²SCAN relaxed it. A reconstruction may have been missed, and no other thickness was tried.", "The values leave out spin–orbit coupling."], "values": {"surface_energy_J_per_m2": 1.0, "work_function_eV": 3.13, "tensile_surface_stress_averaged_over_directions_N_per_m": 0.4, "outer_atoms_move_out_from_slab_middle_A": {"La": -0.49}}, "structure": {"cell": {"a": 4.392, "c": 12.456}, "sites": [["La", "2a", 0, 0, 0], ["Au", "4e", 0, 0, 0.3916], ["In", "4d", 0, 0.5, 0.25]], "relaxed_in": "r²SCAN", "starting_structure": "a calculated one from the Alexandria database", "slab": {"atoms": 40, "thickness_A": 16.6, "surface_cell": {"a": 6.96, "b": 8.78, "gamma": 71.6}}}, "ground_state": {"method": "r²SCAN", "program": "dft", "energy_above_hull_meV_per_atom": 0, "magnetic_order": "none"}, "notes_on_the_results": {"notes": ["Another cut of this face gives 0.99 J/m², as the mean of its two sides."]}, "run_times": {"this_property": ["The learned potential PET-OMat, first guess at the structure, which DFT may not use (5 atoms): 8 s on 4 vCPUs (AMD EPYC).", "The learned potential PET-OMat, screening and relaxations of candidate slabs, 3 runs (at most 112 atoms): from 39 s (1 face) to 3.1 min (12 faces) on 16 vCPUs, summing to 4.5 min.", "r²SCAN relaxation in a fixed cell, 5 runs (cell with vacuum): from 44 s (20 atoms, 81 k-points, 4 steps) to 2.0 min (40 atoms, 30 k-points, 5 steps) on 16 vCPUs, summing to 6.8 min.", "r²SCAN single point, 8 runs: from 43 s (30 atoms, 72 k-points, cell with vacuum) to 2.2 min (40 atoms, 56 k-points, cell with vacuum) on 16 vCPUs, summing to 9.5 min.", "r²SCAN single point, 2 runs (5 atoms): 89 s (1,664 k-points) and 94 s (1,728 k-points) on 4 vCPUs (Intel Xeon).", "Together these used 5.8 vCPU-hours.", "These runs were for 5 cuts of its faces together."]}}